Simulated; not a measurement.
{"formula": "RbTl2PuCl8", "space_group": "P2/m", "property": "magnetic ground state among collinear orders", "method": {"name": "r²SCAN+rVV10", "program": "dft", "known_error": "On compounds of Ce, Yb and the actinides in our tests, it told rightly whether a magnet has a net moment or is an antiferromagnet in 29 of 41, and gave moments to 30 of 43 that have no magnetic order."}, "notes": ["The moments are spins alone, and a site's is that within a sphere whose radius is about 0.4 of its atom's shortest bond.", "A label such as Cl1 counts that element's sites, in the structure's order.", "The values with spin–orbit coupling rest on a further run, with no atom moved and the spins started along c. All the others leave it out. A small change in an actinide's spin doesn't show that the coupling matters little.", "A partly filled 5f shell has several states in r²SCAN, and a calculation can end in one that is up to 0.1 eV per atom above the lowest, with another gap and another ranking of the magnetic orders.", "The moments on plutonium are the spins alone, without the orbital moment, which opposes the spin and is usually as large or larger. The real moments on plutonium, and their order, may be quite different, or they may vanish.", "r²SCAN+rVV10 can give a metal moments that are too large, or that the real one lacks, and can choose the wrong order."], "caution": "Some of these results are doubtful; see the notes after them.", "structure": {"cell": {"a": 5.756, "b": 9.371, "c": 7.208, "beta": 108.18}, "sites": [["Rb", "1a", 0, 0, 0], ["Tl", "2l", 0.5, 0.2388, 0.5], ["Pu", "1b", 0, 0.5, 0], ["Cl", "2m", 0.4222, 0, 0.7192], ["Cl", "2n", 0.4525, 0.5, 0.2217], ["Cl", "4o", 0.0373, 0.2984, 0.761]], "relaxed_in": "r²SCAN+rVV10", "starting_structure": "a calculated one from the Alexandria database"}, "values": {"magnetic_order": "antiferromagnetic", "kind_of_order_is_decided_in_this_method": false, "net_moment_μB_per_formula_unit": 0.0, "site_moments_μB": {"Tl": [0.11, -0.11], "Pu": [3.83, -3.83], "Cl1": [0.18, -0.18], "Cl2": [0.07, -0.07], "Cl3": [0.04, -0.04]}, "with_spin_orbit": {"sizes_of_spin_moments_μB": {"Pu": 3.63, "Cl": {"from": 0.04, "to": 0.17}}}, "without_it_on_the_same_k_points": {"sizes_of_spin_moments_μB": {"Pu": 3.83, "Cl": {"from": 0.04, "to": 0.18}}}, "list_of_orders": [{"order": "the ground state's order (spins opposed in all of the Pu–Pu pairs at 5.76 Å, all at 7.21 Å and none at 9.37 Å)", "energy_meV_per_magnetic_atom": -3.4}, {"order": "parallel spins", "energy_meV_per_magnetic_atom": 0}, {"order": "spins opposed in none of the Pu–Pu pairs at 5.76 Å, half at 7.21 Å and none at 9.37 Å", "energy_meV_per_magnetic_atom": 12.8}, {"order": "spins opposed in none of the Pu–Pu pairs at 5.76 Å, all at 7.21 Å and none at 9.37 Å", "energy_meV_per_magnetic_atom": 34}]}, "ground_state": {"method": "r²SCAN+rVV10", "program": "dft", "energy_above_hull_meV_per_atom": 108}, "notes_on_the_results": {"notes": ["By their coarse meshes of k-points, the list's energies can be several meV off.", "The crystal's strongest bonds, judged by their lengths, formed layers before its relaxation, and now form a three-dimensional network.", "The magnetic order is undecided, since the lowest states are too close to rank with confidence. One of them has a net moment of 3.0 μB per formula unit, and the values are for another. Spins are opposed in all of the Pu–Pu pairs at 5.76 Å and in all at 7.21 Å. The spins form alternating (1 0 −1) layers, 5.1 Å apart.", "This is the lowest state found from 13 collinear starts. The list's distances and energies, per Pu, are from rougher runs with fewer k-points, on the structure relaxed from parallel spins. With the full k-points, and relaxed only where that promised a gain, this state lies 2.1 meV per Pu below parallel spins. Relaxing this order promised next to no gain, so its structure is the one to which the parallel start relaxed. The list leaves out further states, from +43 up.", "r²SCAN puts the filled 5f levels of plutonium too high and the empty ones too low, which can close a gap. Such salts are usually insulators, so the real crystal may well have a gap."]}}